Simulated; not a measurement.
{"formula": "Pb3O4", "space_group": "Pbam", "property": "lattice thermal conductivity", "of": {"temperature_K": 600}, "method": {"name": "the phonons' Boltzmann equation with three-phonon, four-phonon and isotope scattering, and wave-like tunnelling between branches, on forces from r²SCAN", "program": "The DFT code, phono3py 4.13 and FourPhonon 1.3, with our own scripts for the force constants", "known_error": "In our tests near 300 K, some in PBEsol, crystals that were too anharmonic for this method or had imaginary modes came out at 0.3 to 4 times the measured value."}, "notes": ["Wavevectors q are in the reciprocal axes of the conventional cell.", "The vibrations are calculated without spin–orbit coupling, which can shift them with such heavy atoms.", "The remaining notes are on the crystal's structure and ground state.", "The gap in r²SCAN is typically 20 to 30% too narrow, by our tests."], "caution": "Some of these results are doubtful; see the notes after them.", "values": {"conductivity_W_per_m_K": null}, "structure": {"cell": {"a": 6.951, "b": 9.947, "c": 3.449}, "sites": [["Pb", "2a", 0, 0, 0], ["Pb", "4h", 0.0069, 0.3099, 0.5], ["O", "4g", 0.1494, 0.1907, 0], ["O", "4h", 0.1561, 0.9078, 0.5]], "relaxed_in": "r²SCAN", "starting_structure": "a calculated one from the Materials Project"}, "ground_state": {"method": "r²SCAN", "program": "dft", "energy_above_hull_meV_per_atom": 35, "magnetic_order": "none"}, "notes_on_the_results": {"notes": ["The conductivity isn't settled, since at 600 K the calculated widths of its phonons are on average 14.1% of their frequencies, and we trust this perturbation theory only up to 8%. The fitted force constants give no imaginary phonon.", "The solution itself came to 1.11 W/(m K), as a mean over directions. That and the figures below may be far off, and count as no values. In our tests, crystals that were too anharmonic mostly came out at 0.4 to 0.9 times their measured conductivities, but CuI at 4 times. The force constants were fitted to the forces in 100 randomly displaced supercells, with Born charges found by perturbation theory with r²SCAN.", "By direction, the solution came to 0.90 W/(m K) along a, 0.89 along b and 1.55 along c.", "The heat capacity is 2.34 MJ/(m³ K). In displacements as large as classical thermal motion's, the cubic forces are 24% of the harmonic ones. The strongest bonds set that figure, which says little of a loosely held atom. Over all the modes, most of which carry little heat, the phonons' widths are on average 14.1% of their frequencies. Four-phonon collisions make 25% of the scattering of those that carry the heat.", "Half of the heat is carried by phonons below 47 cm⁻¹, and nine tenths below 299, in a spectrum that reaches 517 and whose widest gap runs from 182 to 216. Half is carried by free paths of over 2.6 nm, in modes that hold 2.7% of the heat capacity. Half is carried by phonons that are faster than 1.6 km/s, and half by those that live longer than 1.9 ps. These medians follow whichever modes still carry the heat, so more scattering can raise them.", "By frequency, in steps of 50 cm⁻¹ from zero, the shares of the heat are 54, 19, 11, 4, 1, 2, 3 and 2%, with 5% above 400. By branch, counted from the lowest at each wavevector, the first 6 carry 20, 16, 13, 4, 6 and 2%, and the other 36 together 39%.", "These are the 8 modes with the largest shares of the heat on this mesh of 525 wavevectors, each with its number of equivalent wavevectors, its frequency, speed and lifetime, and their joint share: branch 2 at q = (0, 0, 1/15), ×2, 10 cm⁻¹, 1.7 km/s, 77 ps, 3.6%; branch 3 at q = (0, 1/5, 0), ×2, 21 cm⁻¹, 3.0 km/s, 23 ps, 3.5%; branch 1 at q = (0, 1/5, 0), ×2, 9 cm⁻¹, 1.4 km/s, 76 ps, 2.6%; branch 1 at q = (1/7, 0, 0), ×2, 8 cm⁻¹, 1.1 km/s, 110 ps, 2.5%; branch 1 at q = (1/7, 1/5, 0), ×4, 12 cm⁻¹, 1.2 km/s, 54 ps, 2.3%; branch 3 at q = (1/7, 1/5, 0), ×4, 25 cm⁻¹, 2.5 km/s, 7.7 ps, 1.4%; branch 1 at q = (1/7, 0, 1/15), ×4, 14 cm⁻¹, 1.5 km/s, 18 ps, 1.2%; branch 1 at q = (1/7, 1/5, 1/15), ×8, 19 cm⁻¹, 1.7 km/s, 6.7 ps, 1.1%. The modes nearest Γ also stand for the longer waves that the mesh misses, so their shares, and those of the lowest frequencies, depend on the mesh. The four-phonon rates are sampled at random, so the lifetime and share of a mode that is scattered mostly that way can be far off.", "It would be 30% higher without four-phonon scattering, the same with one isotope of each element, and 1% lower by relaxation times, which treat every collision as resisting the flow. Tunnelling between modes gives 35% of it, or 0.39 W/(m K), which is left out of the shares of the heat above. Tunnelling isn't calculated again for any figure in grains, with one isotope or without four-phonon scattering. Our own correction for the longest sound waves, which phono3py's mesh samples poorly, gives 7% of the conductivity. In grains of 100 nm, whose walls scatter every phonon, it is 1.02 W/(m K), or 92% as much.", "At 600 K its phonons are strongly damped. Heat then also shifts their frequencies, which is left out, and can change the value by a third or more.", "In its harmonic spectrum, by frozen waves, a mode at Γ or on the zone's boundary is too soft, beside the calculation's noise, to be sure of its frequency or that it's real.", "The remaining notes are on the crystal's structure and ground state.", "The crystal lies 35 meV per atom above another structure of this formula, a measured one (COD 9012124) in space group P4_2/mbc."]}, "run_times": {"this_property": ["Drawing of randomly displaced supercells: 2 s on 4 vCPUs (Intel Xeon).", "r²SCAN single point, 104 runs: from 7 s (56 atoms, 5 k-points) to 46 s (70 atoms, 24 k-points) on 16 vCPUs (AMD EPYC), summing to 28 min.", "r²SCAN DFPT permittivity and Born charges with their ground state (14 atoms, 60 k-points, further k-points of its own for the field's response): 24 s on 16 vCPUs (AMD EPYC).", "phono3py and FourPhonon, phonon Boltzmann transport with three-phonon scattering and randomly sampled four-phonon processes, after a fit of force constants to given forces (14 atoms, 525 three-phonon q-points): 3.6 min on 16 vCPUs (AMD EPYC).", "Together these used 8.4 vCPU-hours."]}}